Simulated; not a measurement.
{"formula": "CsK2TlI4", "space_group": "P2/m", "property": "refractive index and optical absorption", "method": {"name": "r²SCAN+rVV10 by independent particles, moved to HSE06's gap, without excitons, local fields, phonons or spin–orbit coupling", "program": "dft", "known_error": "In our tests on 54 crystals with direct gaps over 1.2 eV, it missed the refractive index measured below the gap by 3% on average, while Abbe numbers were about a quarter too high, and absorption near the edge was often only half the measured."}, "notes": ["If p, d or f levels of Tl and I form a band edge, spin–orbit coupling mixes them, which can brighten a weak or forbidden transition, though not one that parity forbids, and can shrink the spread between polarisations.", "The onsets share the error of HSE06's gap. In our tests on ten halides of Tl or Pb, HSE06 without spin–orbit coupling missed the measured gap by 0.3 eV on average, either way.", "In our tests on five halides of Tl or Pb, HSE06's gap with the coupling was 0.4 to 1.0 eV narrower than the measured one.", "Coordinates of k are in the reciprocal axes of the conventional cell.", "The remaining notes are on the crystal's structure and ground state.", "Without spin–orbit coupling, the gap in r²SCAN+rVV10 of a halide of Tl or Pb is typically about 10% too narrow.", "With spin–orbit coupling a gap in r²SCAN+rVV10 is usually too narrow, so it needn't be nearer the real one than the gap without."], "caution": "Some of these results are doubtful; see the notes after them.", "values": {"refractive_index_at_long_wavelengths": 1.86, "electronic_permittivity": 3.46, "refractive_index_at_589_nm": 1.92, "refractive_index_at_589_nm_by_polarisation": {"nearly perpendicular to the bc plane": 1.91, "along b": 1.92, "at 9° from c": 1.94}, "birefringence_at_long_wavelengths": 0.02, "birefringence_at_589_nm": 0.025, "abbe_number": 19, "onset_of_direct_absorption_at_1_per_μm_eV": 4.34, "onset_above_band_gap_eV": 0.12, "onset_of_direct_absorption_at_10_per_μm_eV": 4.71, "direct_absorption_at_589_nm_per_μm": 0, "efficiency_of_an_ideal_solar_cell_0.5_μm_thick_by_direct_absorption_percent": 0.0}, "structure": {"cell": {"a": 8.752, "b": 5.037, "c": 8.839, "beta": 109.12}, "sites": [["Cs", "1a", 0, 0, 0], ["K", "1f", 0, 0.5, 0.5], ["K", "1g", 0.5, 0, 0.5], ["Tl", "1e", 0.5, 0.5, 0], ["I", "2m", 0.2596, 0, 0.7415], ["I", "2n", 0.2692, 0.5, 0.2681]], "relaxed_in": "r²SCAN+rVV10", "starting_structure": "a calculated one from the Alexandria database"}, "ground_state": {"method": "r²SCAN+rVV10", "program": "dft", "energy_above_hull_meV_per_atom": 30, "magnetic_order": "none"}, "notes_on_the_results": {"notes": ["Every transition is moved up by 0.41 eV, which makes the least direct gap 4.31 eV, as in HSE06. The band gap in HSE06 is 4.22 eV, and without phonons nothing is absorbed between the two.", "The transition across r²SCAN+rVV10's least direct gap, at the zone-boundary point k = (0.5, 0, 0), is weak: its Kane energy 2|p|²/m is 0.97 eV, as a mean over polarisations. The first transition at that point whose mean Kane energy is 1 eV or more lies 0.41 eV higher.", "Some polarisation reaches 1 per μm at 4.31 eV, and at 4.62 eV all of them do, a spread of 0.31 eV. The first polarisation lies at 51° from a and the last along b, 90° apart.", "Up to 11 eV, the mean ε₂, smoothed by 0.1 eV, has peaks of 6.1 at 5.5 eV and 4.2 at 8.6 eV.", "Spin–orbit coupling, which is left out, narrows the least direct gap by 0.43 eV, and may move the onsets by as much."]}, "run_times": {"this_property": ["HSE06 single point with band energies (8 atoms, 18 k-points, bands at 6 k-points): 16 s on 16 vCPUs (Intel Xeon).", "r²SCAN+rVV10 single point with independent-particle optics (8 atoms, 54 k-points, 115 bands, k·p interpolation between the k-points): 92 s on 4 vCPUs (Intel Xeon).", "r²SCAN+rVV10 single point with independent-particle optics (8 atoms, 54 k-points, 1 k-point for the optics, 28 empty bands): 41 s on 4 vCPUs (Intel Xeon).", "Together these used 13 vCPU-minutes."]}}